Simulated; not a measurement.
{"formula": "ScNiPtCu", "space_group": "Pmmm", "property": "surface energy and work function", "of": {"face": "(0 1 0)", "terminations": ["NiCu, with ScPt at 1.92 Å beneath it as cut", "ScPt, with NiCu at 1.92 Å beneath it as cut"]}, "method": {"name": "r²SCAN on a slab", "program": "dft", "known_error": "In our r²SCAN tests, work functions were 0.2 eV too low on average and up to 0.7 (37 faces of 16 crystals), and five elements' mean surface energies within 21% of measurement; compounds' are untested."}, "notes": ["The slab has no spin, so any moment that Ni would take up at the face is left out.", "The surface stress is rough: in our test on one face of a metal, it went from 0.8 to 1.9 N/m with the mesh and the thickness.", "The cut breaks 13.8 Ni–Pt (2.75 Å), 13.8 Pt–Cu (2.67 Å), 13.8 Sc–Cu (2.75 Å) and 13.8 Sc–Ni (2.67 Å) bonds per nm², for the two new faces together.", "The slab's two sides differ, so its energy and stress are their means, and any pair of numbers is in the order of the terminations.", "The slab is bare and stoichiometric. A learned potential (PET-OMat) chose its cut and starting positions, from which r²SCAN relaxed it, with its middle held. A reconstruction may have been missed, and no other thickness was tried.", "The values leave out spin–orbit coupling."], "structure": {"cell": {"a": 3.697, "b": 3.85, "c": 3.921}, "sites": [["Sc", "1a", 0, 0, 0], ["Ni", "1f", 0.5, 0.5, 0], ["Pt", "1d", 0.5, 0, 0.5], ["Cu", "1g", 0, 0.5, 0.5]], "relaxed_in": "r²SCAN", "starting_structure": "a calculated one from the Alexandria database", "slab": {"atoms": 16, "thickness_A": 15.4, "surface_cell": {"a": 3.7, "b": 3.92, "gamma": 90.0}}}, "values": {"mean_surface_energy_J_per_m2": 1.88, "work_function_eV": [4.28, 3.98], "mean_tensile_surface_stress_averaged_over_directions_N_per_m": 2.2, "outer_atoms_move_out_from_slab_middle_A": [{"Ni": -0.14, "Cu": -0.02}, {"Sc": 0.21, "Pt": -0.17}]}, "ground_state": {"method": "r²SCAN", "program": "dft", "energy_above_hull_meV_per_atom": 12, "magnetic_order": "none"}, "run_times": {"this_property": ["The learned potential PET-OMat, first guess at the structure, which DFT may not use (4 atoms): 12 s on 4 vCPUs (AMD EPYC).", "The learned potential PET-OMat, screening and relaxations of candidate slabs, 3 runs (at most 112 atoms): from 31 s (1 face) to 1.7 min (12 faces) on 16 vCPUs, summing to 2.9 min.", "r²SCAN relaxation in a fixed cell, 3 runs (cell with vacuum): from 25 s (28 atoms, 49 k-points, 4 steps) to 34 s (16 atoms, 100 k-points, 5 steps) on 16 vCPUs, summing to 88 s.", "r²SCAN single point, 3 runs (cell with vacuum): from 28 s (16 atoms, 225 k-points) to 45 s (16 atoms, 210 k-points) on 16 vCPUs, summing to 1.8 min.", "r²SCAN single point, 3 runs (4 atoms): from 40 s (3,825 k-points) to 68 s (3,630 k-points) on 4 vCPUs (Intel Xeon), summing to 2.5 min.", "Together these used 1.8 vCPU-hours.", "These runs were for 3 cuts of its faces together."]}}